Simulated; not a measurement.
{"formula": "Y4Au3Ga", "space_group": "Pmm2", "property": "Mössbauer parameters", "of": {"nucleus": "197Au"}, "method": {"name": "r²SCAN", "program": "dft", "known_error": "Those of linear gold(I) were 11 to 38% too small, and those of square-planar gold(III) up to 1.9 mm/s off, most of all where the measured one is near zero."}, "notes": ["Spin–orbit coupling is left out, which can move the gradients at and beside Au. In our tests it moved some heavy elements' by next to nothing, and Bi's in Bi₂Se₃ by over half.", "The line was fitted to shifts from −1.47 to +2.45 mm/s, so one outside that range may be further off."], "values": {"sites": {"Au1": {"isomer_shift_mm_per_s": null, "quadrupole_splitting_mm_per_s": 2.5, "Vzz_1e21_V_per_m2": 23.4, "asymmetry": 0.22, "Vzz_axis": "along a"}, "Au2": {"isomer_shift_mm_per_s": null, "quadrupole_splitting_mm_per_s": 2.4, "Vzz_1e21_V_per_m2": 22.5, "asymmetry": 0.23, "Vzz_axis": "along a"}, "Au3": {"isomer_shift_mm_per_s": null, "quadrupole_splitting_mm_per_s": 3.32, "Vzz_1e21_V_per_m2": 31.3, "asymmetry": 0.08, "Vzz_axis": "along a"}}}, "structure": {"cell": {"a": 3.764, "b": 4.566, "c": 11.086}, "sites": [["Y", "1a", 0, 0, 0], ["Y", "1b", 0, 0.5, 0.2837], ["Y", "1c", 0.5, 0, 0.5014], ["Y", "1d", 0.5, 0.5, 0.7792], ["Au", "1a", 0, 0, 0.728], ["Au", "1b", 0, 0.5, 0.5542], ["Au", "1c", 0.5, 0, 0.2211], ["Ga", "1d", 0.5, 0.5, 0.0597]], "relaxed_in": "r²SCAN", "starting_structure": "a calculated one from the Alexandria database"}, "ground_state": {"method": "r²SCAN", "program": "dft", "energy_above_hull_meV_per_atom": 26, "magnetic_order": "none"}, "notes_on_the_results": {"notes": ["The parameters are for atoms at rest. Velocities are for the γ ray of 77.3 keV. The splitting has the sign of eQVzz, for the ground level's tabulated quadrupole moment Q of +547 mb (Stone, IAEA, INDC(NDS)-0833, 2021). A site's number counts its element's sites in the structure's order.", "At Au1 the isomer shift comes out as +6.49 mm/s.", "At Au2 the isomer shift comes out as +6.52 mm/s.", "At Au3 the isomer shift comes out as +6.26 mm/s.", "By Löwdin's projections in the DFT code, Au1's d orbitals hold 9.57 electrons, and dxy + dx²−y² − (dxz + dyz)/2 − dz² is −0.03, with z along the axis of Vzz; Au2's d orbitals hold 9.56 electrons, and dxy + dx²−y² − (dxz + dyz)/2 − dz² is −0.03, with z along the axis of Vzz; Au3's d orbitals hold 9.54 electrons, and dxy + dx²−y² − (dxz + dyz)/2 − dz² is −0.03, with z along the axis of Vzz. These counts move charge from anions to cations, so they compare only between sites with like neighbours, and to about 0.03 electron. A positive imbalance makes Vzz more positive, but uneven p orbitals, which aren't counted, often outweigh it.", "The isomer shift is against a source in Pt, from the density at the nucleus by a straight line that is fitted to the measured shifts of 12 sites. It misses those by nearly a fifth of their range, so the shift isn't given as a value."]}, "run_times": {"this_property": ["r²SCAN single point with electric field gradients (8 atoms, 2,080 k-points): 4.2 min on 4 vCPUs (Intel Xeon).", "r²SCAN single point with electric field gradients on a coarser k-mesh as a check (8 atoms, 960 k-points): 3.5 min on 4 vCPUs (Intel Xeon).", "r²SCAN single point (8 atoms, 480 k-points): 54 s on 4 vCPUs (AMD EPYC).", "Together these used 34 vCPU-minutes."]}}